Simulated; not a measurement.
{"step": "AlH(CH3)F* → Al(CH3)F* + H*", "face": "γ-TiAl(110)", "about": "Part of a network of reactions for the thermal atomic layer deposition of TiAl on itself. The slab was cut from the crystal at rev-vdW-DF2's lattice (a = 2.808, c = 4.064 Å), and is 8.4 Å thick, with its lowest 57% of atoms held and Al outermost. Its indices are those of the usual four-atom cell, whose a is √2 times that one. In rev-vdW-DF2 it had the lowest surface energy, by only 1 to 3%, of 8 endings of 5 low-index faces that aren't polar, each in its smallest cell, at chemical potentials midway between those of the film's equilibria with its two neighbouring solids. In rev-vdW-DF2's tests of this slab with Cl, CO and an adatom, a finer k-mesh than the energies' moved an energy of adsorption by up to 0.02 eV (1.3%), a wider cell (where the site was the same) by 0.02 eV (1.4%), and more held layers by 0.09 eV (6.0%), where the percentages are of those energies' mean size. The film is taken to be this form of the crystal, though it may grow in another, or be amorphous. The clean slab has no moment in rev-vdW-DF2, but r²SCAN+rVV10 has a magnetic state that is 5 meV an atom lower, which isn't used.", "method": "Plane-wave PAW DFT in our DFT code. rev-vdW-DF2 made the structures and vibrations, from starts that learned potentials proposed, and r²SCAN+rVV10, optB88-vdW and RPBE are single points on those structures. optB88-vdW is close kin to rev-vdW-DF2, so their agreement shows little, and RPBE has no dispersion, so it binds large fragments too weakly. A star marks what is adsorbed. Each fragment is alone in its cell on a clean face, where a film that grows is crowded and rough. Energies are electronic, with no zero-point energy unless they say so. The slab is Al48Ti36, with its lowest 48 atoms held, in a cell of 1.37 nm² by 25 Å, with a dipole correction. Its k-mesh is 2×2 shifted for structures and 3×3 for energies, which are extrapolated from a Gaussian smearing of 0.2 eV. Each energy had a search for lower electronic states. rev-vdW-DF2's also tested for a magnet, and the other methods have spin only where it found one. Wavenumbers are with the slab held still, so by the reduced mass the stretch of a bond to one of its atoms is too low, by up to about half where that atom is much the lighter. Reactants and products are each at their lowest found, and apart, from runs that aren't among those timed here. Free molecules and solids were relaxed in rev-vdW-DF2 too, in cells and meshes of their own, and each method has one cutoff for them and the slab. Atoms count as bonded within 1.22 times the sum of their covalent radii plus 0.1 Å, and hollows of different stacking aren't told apart.", "search": "The learned potential PET-MAD began 18 scans and 40 guesses with the bonds half made, and refined the lowest, which it also tried at 24 other places. Another learned potential climbed from 32 copies of the lowest tops. DFT tried 3 of the lowest paths, and a lower one may exist. Moves between sites and conformers are taken to be faster than the step. One calculator jumped between all these structures, which is the likely cause of any warning on its trajectory's energy.", "known_errors": ["Against 15 barriers of small molecules on Ru, Rh, Ir and NiAl, derived from measurements (three are those of functionals that match molecular beams, one of them RPBE), the mean absolute error was 0.41 eV (46% of the mean size) in rev-vdW-DF2, 0.50 (55%) in r²SCAN+rVV10, 0.35 (39%) in optB88-vdW and 0.16 (18%) in RPBE. On average rev-vdW-DF2 put the 7 from the gas 0.56 eV (77%) too low, the 5 splittings on the surface 0.29 eV (31%) too low and the 3 recombinations 0.28 eV (22%) too high. In rev-vdW-DF2, 29 differences between them of over 0.2 eV (0.87 on average) were 58% off, and 86% had the right sign. So rev-vdW-DF2 missed our pass mark (0.2 eV and 25%, with differences under 50% off and 85% right in sign). RPBE met it. Trends between faces are barely tested. No measured case had a halogen, a precursor or a large ligand, or was on Mo or a silicide.", "In all 26 whole reactions that were checked against tabulated enthalpies (of metal halides, carbonyls and RuO₄), all four methods put the way from the gaseous precursor to the film too far uphill, by a mean 1.6 to 1.9 eV a molecule (47% to 57% of the mean size). Their spread doesn't show this error, and how it's shared among the steps is unknown.", "A random 162 steps were searched again on PET-MAD alone, about three times as hard and from another seed. In rev-vdW-DF2 its top was over 0.1 eV lower (about 14% of a typical barrier) in 24, and that much higher in 11. Only 10 of the lower ones were converged saddles that lead to the products, and those were at most 0.5 eV lower.", "As a test of the program alone, VASP made r²SCAN+rVV10 single points on the same structures for 1099 steps of smaller fragments without spin. Its barriers differed from our DFT code's by a mean 0.004 eV (0.6% of their mean size), and by at most 0.03."], "outcome": "The top is a saddle that was converged on DFT's forces, with a negative curvature along its mode. DFT relaxations from its two sides gave the structures before and after it. Those could stop at 0.05 eV/Å, so either may be a shelf and no true minimum.", "top_above_the_reactants_eV": {"rev-vdW-DF2": 0.01, "r²SCAN+rVV10": 0.01, "optB88-vdW": 0.02, "RPBE": 0.02, "range": "0.01 eV, of values near zero (0.01 eV without RPBE)"}, "top_above_the_free_molecule_eV": {"rev-vdW-DF2": -1.85, "r²SCAN+rVV10": -2.12, "optB88-vdW": -1.79, "RPBE": -1.23, "range": "0.89 eV, 51% of their mean size (0.33 eV without RPBE)", "signs": "agree"}, "reaction_energy_eV": {"rev-vdW-DF2": -0.47, "r²SCAN+rVV10": -0.52, "optB88-vdW": -0.46, "RPBE": -0.48, "range": "0.06 eV, 12% of their mean size (0.06 eV without RPBE)", "signs": "agree"}, "rates": {"about": "By transition-state theory, at kT/h over the highest in free energy of the top and the two sides, with no tunnelling, diffusion or count of equivalent paths. Where two fragments meet, a constant is per site, and is to be multiplied by both coverages. The adsorbate's atoms vibrate harmonically on a rigid slab, with imaginary modes and those under 50 cm⁻¹ raised to that, which understates the entropy of what is loosely bound.", "°C": [200, 300, 400], "forward": {"rev-vdW-DF2_zero_point_change_to_the_top_eV": -0.03, "rev-vdW-DF2_prefactor_over_the_top_at_300_°C_per_s": "3.7e+12", "log10_rate_constant_per_s": {"rev-vdW-DF2": [12.7, 12.7, 12.7], "r²SCAN+rVV10": [12.8, 12.7, 12.7], "optB88-vdW": [12.6, 12.7, 12.7], "RPBE": [12.6, 12.6, 12.7], "range": [0.2, 0.1, 0.0], "range_without_RPBE": [0.2, 0.0, 0.0]}}, "backward": {"rev-vdW-DF2_zero_point_change_to_the_top_eV": -0.04, "rev-vdW-DF2_prefactor_over_the_top_at_300_°C_per_s": "2.8e+12", "log10_rate_constant_per_s": {"rev-vdW-DF2": [7.6, 8.5, 9.1], "r²SCAN+rVV10": [7.2, 8.1, 8.8], "optB88-vdW": [7.7, 8.6, 9.2], "RPBE": [7.5, 8.4, 9.0], "range": [0.5, 0.5, 0.4], "range_without_RPBE": [0.5, 0.5, 0.4]}}, "from_the_gas": {"about": "Of an ideal gas that is trapped at every collision, and then either leaves or takes this step, on 15 sites a nm².", "collisions_per_site_and_s_at_10_Pa": [10000.0, 9300.0, 8600.0], "log10_chance_per_collision": {"rev-vdW-DF2": [0.0, 0.0, 0.0], "r²SCAN+rVV10": [0.0, 0.0, 0.0], "optB88-vdW": [0.0, 0.0, 0.0], "RPBE": [0.0, 0.0, 0.0], "range": [0.0, 0.0, 0.0], "range_without_RPBE": [0.0, 0.0, 0.0]}}}, "in_rev-vdW-DF2": {"apart": {"AlH(CH3)F*": "Al to 2 Al and 2 Ti; F to 1 Al; H to 1 Ti", "Al(CH3)F*": "Al to 4 Al and 1 Ti; F to 1 Al", "H*": "H to 1 Al and 2 Ti"}, "along_the_path": {"before": {"eV_against_the_top_on_the_structures_mesh": -0.01, "parting_Al1–H7_Å": 1.88, "bonded": "Al to 2 Al and 2 Ti; F to 1 Al; H to 1 Al and 1 Ti"}, "top": {"eV_against_the_top_on_the_structures_mesh": 0.0, "parting_Al1–H7_Å": 1.95, "bonded": "Al to 2 Al and 2 Ti; F to 1 Al; H to 1 Al and 1 Ti"}, "after": {"eV_against_the_top_on_the_structures_mesh": -0.18, "parting_Al1–H7_Å": 2.63, "bonded": "Al to 2 Al and 1 Ti; F to 1 Al; H to 1 Al and 2 Ti"}}, "at_the_top": {"bonds_to_the_slab_Å": {"Al1–Ti(s)": [2.7, 3.25], "Al1–Al(s)": [2.72, 2.73], "F6–Al(s)": [1.87], "H7–Ti(s)": [1.9], "H7–Al(s)": [1.93]}, "own_bonds_Å": {"Al1–C2": 1.97, "C2–H3": 1.1, "C2–H4": 1.1, "C2–H5": 1.1, "Al1–F6": 1.86, "Al1–H7": 1.95}, "bader_charge_e": -1.1, "bader_charges_e": {"Al1": 1.42, "C2": -0.72, "H3": 0.0, "H4": -0.01, "H5": 0.01, "F6": -0.98, "H7": -0.83}, "work_function_eV": {"clean": 4.29, "with_it": 4.29}, "d_band_centre_of_the_bonded_atoms_when_clean_eV": 1.13, "largest_move_of_a_slab_atom_Å": 0.33, "wavenumbers_cm-1": "32i 66 100 105 149 154 208 310 364 450 610 624 669 695 1176 1206 1391 1402 2925 2995 3019", "structure_Å": "Al1 0.00 0.00 1.41; C2 0.80 -0.27 3.18; H3 0.27 -1.10 3.70; H4 1.87 -0.52 3.16; H5 0.67 0.63 3.80; F6 -1.74 0.45 1.90; H7 -0.43 -1.67 0.50; Ti(s) -0.04 1.92 -1.21; Ti(s) -0.08 -0.82 -1.16; Al(s) 2.23 0.58 -0.04; Al(s) -2.31 0.64 0.12; Al(s) -2.19 -2.27 -0.03"}}, "notes": ["No barrier was sought between the gas and its adsorbed state."], "run_times": ["a search for a fragment's poses with the learned potential PET-MAD (91 atoms): 476 s on 16 vCPUs (AMD EPYC).", "a search for a step's saddles with the learned potential PET-MAD (91 atoms): 786 s on 16 vCPUs (AMD EPYC).", "rev-vdW-DF2 search for a saddle and its ends in our DFT code, with the learned potential PET-MAD choosing the steps, 2 runs (91 atoms): 239 to 435 s each on 16 vCPUs (AMD EPYC).", "rev-vdW-DF2 relaxation of a slab in our DFT code (84 atoms): 24 s on 16 vCPUs (AMD EPYC).", "rev-vdW-DF2 single point on a slab in our DFT code, with a search for lower electronic states, 3 runs (84 to 91 atoms): 22 to 873 s each on 16 vCPUs (AMD EPYC, Intel Xeon).", "r²SCAN+rVV10 single point on a slab in our DFT code, with a search for lower electronic states, 2 runs (84 to 91 atoms): 85 to 461 s each on 16 vCPUs (AMD EPYC, Intel Xeon).", "optB88-vdW single point on a slab in our DFT code, with a search for lower electronic states, 2 runs (84 to 91 atoms): 35 to 47 s each on 16 vCPUs (AMD EPYC).", "RPBE single point on a slab in our DFT code, with a search for lower electronic states, 2 runs (84 to 91 atoms): 26 to 166 s each on 16 vCPUs (AMD EPYC, Intel Xeon).", "searches for saddles and their ends with a learned potential, and not DFT (91 atoms): 28 s on one shared H100.", "rev-vdW-DF2 force constants of an adsorbate by finite differences in our DFT code, 2 runs (91 atoms): 317 to 848 s each on 16 vCPUs (AMD EPYC, Intel Xeon)."]}